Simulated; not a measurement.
{"formula": "CdInPS", "space_group": "R3m", "property": "self-trapping of a carrier as a small polaron", "of": {"carrier": "hole"}, "method": {"name": "r²SCAN+rVV10 supercell at one k-point, searched from several distortions in PBEsol, with the carrier's self-interaction avoided by taking its energy from an orbital of the distorted, neutral cell and its forces from a run with a twentieth of it", "program": "VASP 6.6.1, with our DFT code for the permittivities", "known_error": "In 34 cases in oxides and halides, of which only three were free holes, it agreed with measurement on whether a carrier traps itself."}, "notes": ["A starting distortion around a single atom was calculated for P, In and S, and for no other element.", "The remaining notes are on the crystal's structure and ground state.", "The gap in r²SCAN+rVV10 is typically 20 to 30% too narrow, by our tests."], "structure": {"cell": {"a": 4.148, "c": 20.371}, "sites": [["Cd", "3a", 0, 0, 0], ["In", "3a", 0, 0, 0.4966], ["P", "3a", 0, 0, 0.1242], ["S", "3a", 0, 0, 0.6208]], "relaxed_in": "r²SCAN+rVV10", "starting_structure": "a calculated one, made by putting other elements into a structure from the Materials Project or the Crystallography Open Database and relaxing it with the learned potential PET-OMat"}, "values": {"trapping_energy_eV": 0.0}, "ground_state": {"method": "r²SCAN+rVV10", "program": "our DFT code", "energy_above_hull_meV_per_atom": 12, "magnetic_order": "none"}, "notes_on_the_results": {"notes": ["The supercell has 48 atoms, and its images lie 11.0 Å apart. In that cell, at one mean-value k-point, away from Γ, VASP relaxed three starting distortions with PBEsol, in which none bound the hole, and then the likeliest of them with r²SCAN+rVV10. In r²SCAN+rVV10, at that k-point, the undistorted cell's highest filled orbital is 45% on P, 29% on S, 18% on In and 8% on Cd, counting only what lies within spheres about the atoms.", "No self-trapped hole was found. From the likeliest starting structure it spread too far to count as localised in both functionals, even when the forces that it exerts on the atoms were artificially increased. So the trapping energy is given as 0. A large polaron, wider than the cell, isn't ruled out."]}, "run_times": {"this_property": ["Our DFT code, r²SCAN single point, 2 runs (4 atoms): 5 s (108 k-points) and 9 s (392 k-points) on 4 vCPUs (AMD EPYC).", "Our DFT code, r²SCAN single point with band energies, 2 runs (4 atoms, 108 k-points): 5 s (bands at 3 k-points) and 8 s (bands at 68 k-points) on 4 vCPUs (AMD EPYC).", "Our DFT code, r²SCAN DFPT Γ-point phonons, permittivity and Born charges with their ground state (4 atoms, 256 k-points, 864-point k-mesh for the density and further k-points of its own for the field's response): 62 s on 4 vCPUs (Intel Xeon 6975P-C).", "pydefect, finite-size charge corrections: 3 s on 4 vCPUs (AMD EPYC)."]}}